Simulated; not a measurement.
{"formula": "LaS2", "space_group": "Pnma", "property": "lattice thermal conductivity", "of": {"temperature_K": 300}, "method": {"name": "the phonons' Boltzmann equation with three-phonon, four-phonon and isotope scattering, and wave-like tunnelling between branches, on forces from r²SCAN", "program": "The DFT code, phono3py 4.13 and FourPhonon 1.3, with our own scripts for the force constants", "known_error": "In our test of r²SCAN near 300 K on 44 crystals that are bonded in three dimensions, it lay typically 13% above single crystals' measured values and 50% above polycrystals', and one in ten was off by a factor of 2."}, "notes": ["The conductivity is a mean over directions, for the perfect lattice as it is at 0 K, whether or not that survives to this temperature.", "The force constants were fitted to the forces in 58 randomly displaced supercells, with Born charges found by perturbation theory with r²SCAN.", "The strongest bonds set the cubic forces' share, which says little of a loosely held atom.", "The carriers' medians are weighted by the heat that each mode carries, and that of the free path needn't be the product of the other two. These medians follow whichever modes still carry the heat, so more scattering can raise them.", "Branches are counted from the lowest at each wavevector.", "The phonons' mesh has 273 wavevectors, and a listed mode's share of the heat is that of all its equivalent wavevectors together. The modes nearest Γ also stand for the longer waves that the mesh misses, so their shares, and those of the lowest frequencies, depend on the mesh.", "Tunnelling between branches is in the conductivity, and is left out of the shares of the heat and of the medians.", "An element's sites are numbered in the order in which the structure lists them.", "Wavevectors q are in the reciprocal axes of the conventional cell."], "structure": {"cell": {"a": 8.185, "b": 16.42, "c": 4.165}, "sites": [["La", "8d", 0.1301, 0.1116, 0.2161], ["S", "4c", 0.0995, 0.25, 0.6591], ["S", "4c", 0.3939, 0.25, 0.1432], ["S", "8d", 0.1255, 0.5672, 0.2378]], "relaxed_in": "r²SCAN", "starting_structure": "a calculated one from the Materials Project"}, "values": {"conductivity_W_per_m_K": 2.9, "conductivity_by_axis_W_per_m_K": {"a": 3.0, "b": 2.6, "c": 3.0}, "isotopically_pure_conductivity_W_per_m_K": 2.9, "conductivity_in_100_nm_grains_W_per_m_K": 2.1, "conductivity_by_axis_within_one_100_nm_grain_W_per_m_K": {"a": 2.2, "b": 1.7, "c": 2.3}, "frequency_below_which_heat_is_carried_in_100_nm_grains_cm-1": {"50%": 65, "90%": 144}, "percent_of_heat_by_the_lowest_three_branches_in_100_nm_grains": 39, "lattice_thermal_diffusivity_mm2_per_s": 1.7, "isochoric_heat_capacity_MJ_per_m3_K": 1.64, "heat_carriers": {"median_free_path_nm": 24, "median_speed_km_per_s": 2.6, "median_lifetime_ps": 8.9, "percent_of_heat_capacity_that_carries_half_the_heat": 1.0}, "frequency_below_which_heat_is_carried_cm-1": {"50%": 52, "90%": 130}, "percent_of_heat_by_frequency_cm-1": {"0 to 40": 35, "40 to 60": 23, "60 to 80": 14, "80 to 100": 9, "100 to 120": 6, "120 to 140": 5, "140 to 160": 2, "160 to 180": 1, "180 to 200": 1, "over 200": 4}, "percent_of_heat_by_branch": {"1": 16, "2": 19, "3": 12, "4": 6, "5": 14, "6": 2, "7 to 72": 31}, "modes_that_carry_the_most_heat": [{"branch": 5, "at": "q = (0, 1/3, 0)", "equivalent_wavevectors": 2, "frequency_cm-1": 37, "speed_km_per_s": 5.3, "lifetime_ps": 36, "percent_of_heat": 4.6}, {"branch": 3, "at": "q = (1/7, 0, 0)", "equivalent_wavevectors": 2, "frequency_cm-1": 31, "speed_km_per_s": 5.1, "lifetime_ps": 37, "percent_of_heat": 3.3}, {"branch": 5, "at": "q = (1/7, 1/3, 0)", "equivalent_wavevectors": 4, "frequency_cm-1": 45, "speed_km_per_s": 4.8, "lifetime_ps": 17, "percent_of_heat": 2.7}, {"branch": 3, "at": "q = (0, 0, 1/13)", "equivalent_wavevectors": 2, "frequency_cm-1": 30, "speed_km_per_s": 4.8, "lifetime_ps": 29, "percent_of_heat": 2.5}, {"branch": 2, "at": "q = (1/7, 0, 1/13)", "equivalent_wavevectors": 4, "frequency_cm-1": 25, "speed_km_per_s": 2.9, "lifetime_ps": 46, "percent_of_heat": 2.4}, {"branch": 5, "at": "q = (0, 1/3, 1/13)", "equivalent_wavevectors": 4, "frequency_cm-1": 45, "speed_km_per_s": 4.8, "lifetime_ps": 15, "percent_of_heat": 2.3}, {"branch": 2, "at": "q = (1/7, 1/3, 0)", "equivalent_wavevectors": 4, "frequency_cm-1": 28, "speed_km_per_s": 3.0, "lifetime_ps": 35, "percent_of_heat": 2.1}, {"branch": 1, "at": "q = (1/7, 1/3, 1/13)", "equivalent_wavevectors": 8, "frequency_cm-1": 30, "speed_km_per_s": 2.7, "lifetime_ps": 24, "percent_of_heat": 2.1}], "heat_capacity_weighted_anharmonic_linewidth_percent_of_frequency": 1.7, "cubic_forces_at_classical_thermal_displacements_percent_of_harmonic": 17, "four_phonon_percent_of_heat_carrying_phonons_scattering": 5, "tunnelling_percent_of_conductivity": 7}, "ground_state": {"method": "r²SCAN", "program": "dft", "energy_above_hull_meV_per_atom": 0, "magnetic_order": "none"}, "notes_on_the_results": {"notes": ["The conductivity would be 5% higher without four-phonon scattering, and unchanged in the relaxation-time approximation.", "Our own correction for the longest sound waves, which phono3py's mesh samples poorly, gives 13% of the conductivity.", "The grains' walls are taken to scatter every phonon. The conductivity in grains includes 0.20 W/(m K) of tunnelling, which was calculated again with the walls' scattering added to the modes' widths. The values by axis within one grain include tunnelling.", "Tunnelling isn't calculated again for the mean values without four-phonon scattering and with one isotope of each element, but is held at 0.20 W/(m K).", "By the fitted force constants, the lowest optical mode at Γ is 46 cm⁻¹, moving the atoms mostly along c, with 83% of its kinetic energy on La and 17% on S (16% on S3); and the lowest mode of the waves that double the cell, at q = (0, 1/2, 0), is 26 cm⁻¹, moving the atoms mostly along c, with 71% of its kinetic energy on La and 29% on S (15% on S3). Under 40 cm⁻¹ the fit can be off by tens of cm⁻¹, and can hide a weak instability. A mode can be low because its atoms are heavy, so these shares needn't show which atom is held most loosely.", "A separate calculation of its harmonic spectrum, by frozen waves, found no imaginary mode at its own wavevectors.", "The remaining notes are on the crystal's structure and ground state.", "The crystal's relaxation began in space group Pna2_1 with 24 atoms in the primitive cell, and ended within 0.03 Å of the higher symmetry of space group Pnma.", "At its size, the gap in r²SCAN is typically 20 to 40% too narrow, by our tests, and can be under half the real one."]}, "run_times": {"this_property": ["Drawing of randomly displaced supercells: 2 s on 4 vCPUs (AMD EPYC).", "r²SCAN single point, 62 runs: from 12 s (72 atoms, 4 k-points) to 68 s (120 atoms, 2×2×2 k-mesh) on 16 vCPUs (AMD EPYC), summing to 26 min.", "r²SCAN DFPT permittivity and Born charges with their ground state (24 atoms, 40 k-points, further k-points of its own for the field's response): 85 s on 16 vCPUs (AMD EPYC).", "phono3py and FourPhonon, phonon Boltzmann transport with three-phonon scattering and randomly sampled four-phonon processes, after a fit of force constants to given forces (24 atoms, 273 three-phonon q-points): 5.6 min on 16 vCPUs (AMD EPYC).", "Together these used 8.7 vCPU-hours."]}}